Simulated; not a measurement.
{"series": "Guests put into the same voids of amorphous Ti₄₇N₃₃O₂₀, in which only the guest changes", "guest": "Ir", "host": "amorphous Ti₄₇N₃₃O₂₀", "what": "One extra Ir atom, put in turn into each cell's roomiest void and the roomiest that lies 4.5 Å or more from that, and the lowest way that was found out of the place in which it comes to rest. That can be the site of a host atom, which it has pushed away. These are single hops, often uphill or with neighbours moving too, and not a path across the film.", "method": "Plane-wave PAW DFT in our DFT code, in neutral cells at the host's own lattice, with a Gaussian smearing of 0.1 eV and no vibrational terms. r²SCAN relaxed the atoms to about 0.025 eV/Å, and ran climbing-image elastic bands to 0.06, at the one k-point (¼, ¼, ¼) and without the program's default test that a top has only one unstable direction. Its energies are single points with a search for lower electronic states, on a shifted 2×2×2 mesh, with a smooth cutoff centred on 570 eV, and are extrapolated to no smearing. PBEsol and RPBE have the same structures, scaled to the host's volume in that functional, with no relaxation or search of their own, so a very low barrier can come out negative. They start from r²SCAN's state, or for a foreign guest from V to Ni afresh, with a moment on it.", "search": "The learned potential PET-MAD-S 1.6 let the guest fall, up to six times, to any lower state that it found within 2 Å or behind a barrier under 0.3 eV. It then pulled it in up to 16 directions until it rested in a well 2 Å or more away, and relaxed up to six of those paths. r²SCAN ran up to four of the lowest. From r²SCAN's start, another learned potential then made bands to up to 32 points around the guest, and r²SCAN ran up to three of the lowest. Where r²SCAN met a lower start, both searches proposed again from there, for up to six rounds in all. r²SCAN's lowest band from the last start that moves the guest 1.8 Å or more is given, with any that ends in a well preferred.", "definitions": "The solution energy is the cell's with the guest, less the host's and that of an atom of the guest's element. Where the host relaxed to a lower state once the guest was taken out, that state is the reference (host_settled_by_eV). The barrier is the path's top over its start, and the top over the element is the sum of those two. Any settling of the glass along the path counts in its top and end. An element's reference is its crystal, relaxed in each functional: face-centred cubic Ir. A rate is (kT/h) exp(−barrier/kT), with that prefactor assumed, for a guest that is already at the start. It ignores the hop back, and so is no rate of diffusion. Neighbours lie within 0.45 Å of the sum of the two covalent radii. Charges and volumes are Bader's, and are null where the program warned of unstable basins at or beside the guest, and for Be, whose charges proved erratic. Moments are Hirshfeld's, and in a host that is otherwise no magnet a small one on the cell alone may be an artefact. atoms_near lists those within 3.6 Å of the guest, by their x, y and z from it in Å. band is at the one k-point, and gives each image's distance of the guest from its start in Å, and its energy in eV. Of the other bands, an unfinished one was usually stopped as too high, so its top is no saddle, and one to no well ends under 0.05 eV below its top. band's_warnings are the program's own codes. estimated_change_at_a_relaxed_volume_eV comes from the pressures and the bulk modulus, and isn't included in any value.", "lab_check": "This missed its check. It rests on three loose measurements of Cu's activation energy, with a mark of 25% on average. The last probably includes the energy of solution, and our mean top over the element is 58% under it. We found no value that we could use for amorphous Ta–N, Ta–Si–N, Ti–Si–N, W–N or a carbide. In 32 scored cases in metallic glasses the same barrier was on average 53% off, and too low in all. So these single hops' barriers and rates shouldn't be taken for those of long-range diffusion. No solution energy was checked.", "known_errors": "Sites differ, so in nitrides and carbides a case's mean solution energy has a standard error of about 0.24 eV (34% of its typical size), and its mean barrier one of 0.23 eV (18%). In other hosts those are 0.16 eV (26%) and 0.18 eV (16%). A missed path leaves a barrier too high, and a missed site leaves a solution energy too high and usually its barrier too low. A settling of the glass that no run exposed counts as binding, and leaves a solution energy too low. The later rounds of the search lowered the first round's top by over 0.1 eV in 161 of 791 voids. In 5% of hops the motion across the top is chiefly the host's, so the barrier of the guest's own step may differ. In 15 cases, a search twice as hard from another seed moved 90 solution energies by a mean of 0.24 eV (31% of their mean size): 22 down and 14 up by over 0.1 eV, and at worst by 2.0. It moved 88 barriers by a mean of 0.29 eV (22% of their mean size): 22 down and 24 up by over 0.1 eV, and at worst by 2.5. It moved those 15 cases' mean barriers by a mean of 0.16 eV (12% of their mean size). Going from the one k-point to the mesh moved 1309 barriers of voids and vacancies by a mean of 0.05 eV (5% of their mean size), and a 3×3×3 mesh then moved 16 voids' barriers by a mean of 0.02 eV (1% of their mean size). VASP's r²SCAN, on the same structures, differed from 23 barriers by a mean of 0.005 eV (0.5% of their mean size). The test of a top's order left 13 voids' barriers unchanged, 12 of them in metallic glasses. Three more, in trial cells of nitrides, gave no comparison, as the repeat found a lower start. No larger cell was tried.", "the_host": {"cells": "3 periodic cells with no surface, chosen from four or five for a low energy and no strong Bragg peak, though so small a cell can be partly ordered or demixed. Learned potentials quenched them from the melt (NEP89, under 1 GPa, at about 400 K/ps; PET-MAD-S 1.6 at about 700 K/ps), with springs to keep hot anions from pairing. The learned PET-MAD-S 1.6 annealed each briefly and kept whichever of 400 or more local disturbances, swaps of unlike atoms among them, lowered it, and r²SCAN relaxed it to about zero stress. Such a glass can still settle further, and a deposited film can be more porous, less pure or crystalline.", "atoms_in_a_cell": {"N": 40, "O": 24, "Ti": 56}, "in_r²SCAN_without_spin": {"density_g_cm3": 4.66, "one_cell's_rough_bulk_modulus_GPa": 180, "states_at_the_Fermi_level_per_eV_and_atom": 0.39, "mean_Bader_charges_e": {"N": -1.72, "O": -1.32, "Ti": 1.79}}}, "over_the_voids": {"solution_energy_eV": {"count": 6, "mean": {"PBEsol": 1.17, "RPBE": 1.57}, "r²SCAN's_standard_error": 0.58, "methods'_agreement_beyond_0.05_eV": {"on_each_member's_sign": {"agree": 6, "disagree": 0}, "on_each_pair's_order": {"agree": 15, "disagree": 0}}}, "barrier_eV": {"count": 6, "mean": {"r²SCAN": 1.66, "RPBE": 1.65}, "r²SCAN's_range": [2.64], "r²SCAN's_standard_error": 0.32, "methods'_agreement_beyond_0.05_eV": {"on_each_member's_sign": {"agree": 6, "disagree": 0}, "on_each_pair's_order": {"agree": 15, "disagree": 0}}}, "top_over_the_element_eV": {"count": 6, "mean": {"r²SCAN": 2.85, "PBEsol": 2.77, "RPBE": 3.22}, "r²SCAN's_standard_error": 0.52, "methods'_agreement_beyond_0.05_eV": {"on_each_member's_sign": {"agree": 6, "disagree": 0}, "on_each_pair's_order": {"agree": 15, "disagree": 0}}}}, "voids": [{"cell": 1, "barrier_eV": {"r²SCAN": 2.44, "PBEsol": 2.14, "RPBE": 2.21}, "end_over_start_eV": {"r²SCAN": 2.06, "PBEsol": 1.53, "RPBE": 1.98}, "log10_of_the_hop's_rate_per_s": {"100 °C": {"r²SCAN": -20.0, "PBEsol": -16.0, "RPBE": -17.0, "spread": 4.0}, "400 °C": {"r²SCAN": -5.1, "PBEsol": -2.9, "RPBE": -3.4, "spread": 2.2}}, "in_r²SCAN": {"start's_distance_from_the_void_Å": 1.3, "at_the_start": {"neighbours": {"N": {"count": 1, "shortest_Å": 2.05, "mean_Å": 2.05}, "Ti": {"count": 8, "shortest_Å": 2.49, "mean_Å": 2.78}}, "charge_e": -1.77, "volume_Å³": 28.8, "moment_μB": 0.0, "cell's_moment_μB": 0.1}, "host_atoms_displaced_over_1_Å_at_the_start": {"N": 2, "O": 5, "Ti": 5}, "rise_in_the_cell's_pressure_on_insertion_GPa": -2.0, "estimated_change_at_a_relaxed_volume_eV": {"solution_energy": -0.09, "barrier": 0.06}, "at_the_top": {"neighbours": {"O": {"count": 1, "shortest_Å": 2.39, "mean_Å": 2.39}, "Ti": {"count": 6, "shortest_Å": 2.31, "mean_Å": 2.64}}, "charge_e": -1.21, "volume_Å³": 27.0, "moment_μB": 0.0, "cell's_moment_μB": 0.7}, "moving_most_across_the_top": "the guest", "at_the_end": {"neighbours": {"N": {"count": 2, "shortest_Å": 2.18, "mean_Å": 2.31}, "O": {"count": 1, "shortest_Å": 2.35, "mean_Å": 2.35}, "Ti": {"count": 6, "shortest_Å": 2.38, "mean_Å": 2.68}}, "charge_e": -0.81, "volume_Å³": 24.4, "moment_μB": 0.0, "cell's_moment_μB": 0.3}, "jump_Å": 2.5, "neighbours_left_behind": 5, "other_atoms_that_moved_over_1_Å": [], "band": [[0.0, 0.0], [0.0, 0.22], [0.1, 0.45], [0.3, 0.19], [0.1, 0.34], [0.1, 0.48], [0.5, 0.86], [1.2, 1.74], [2.1, 2.43], [2.5, 1.96], [2.5, 2.0]], "band's_warnings": ["neb_end_point"], "other_bands'_tops_eV": ["2.53", "2.53", "2.53", "2.73 (unfinished)", "2.86 (unfinished)"], "moved_with_spin": false, "rise_in_the_cell's_pressure_from_start_to_top_GPa": 0.91}}, {"cell": 1, "doubts": ["Some of these results are doubtful; see the notes after them."], "solution_energy_eV": {"r²SCAN": 0.63, "PBEsol": 0.16, "RPBE": 0.89}, "barrier_eV": {"r²SCAN": 1.04, "PBEsol": 1.35, "RPBE": 1.1}, "top_over_the_element_eV": {"PBEsol": 1.51, "RPBE": 1.99}, "end_over_start_eV": {"r²SCAN": 0.31, "PBEsol": 0.34, "RPBE": 0.25}, "log10_of_the_hop's_rate_per_s": {"100 °C": {"r²SCAN": -1.2, "PBEsol": -5.3, "RPBE": -2.0, "spread": 4.1}, "400 °C": {"r²SCAN": 5.3, "PBEsol": 3.1, "RPBE": 4.9, "spread": 2.2}}, "in_r²SCAN": {"start's_distance_from_the_void_Å": 1.8, "at_the_start": {"neighbours": {"N": {"count": 2, "shortest_Å": 2.0, "mean_Å": 2.02}, "Ti": {"count": 7, "shortest_Å": 2.5, "mean_Å": 2.67}}, "charge_e": -0.81, "volume_Å³": 21.5, "moment_μB": 0.0, "cell's_moment_μB": 0.9, "atoms_near": "N -0.87 -1.78 0.26; N 1.08 1.64 0.54; Ti 0.82 0.30 -2.34; Ti 1.07 -2.08 0.94; Ti -0.45 2.44 -0.56; Ti -2.01 -0.74 -1.39; Ti 0.83 0.86 2.48; Ti 2.77 0.64 0.28; Ti -2.47 1.02 1.27; O 2.74 -1.33 0.22; O -1.17 0.68 2.76; O 1.05 -1.10 2.69; N -0.99 0.57 -2.97; N -3.34 0.05 -0.20; O -1.64 2.77 1.04; N 0.71 2.53 -2.24; O 1.14 -1.54 -2.95"}, "host_atoms_displaced_over_1_Å_at_the_start": {"N": 2, "Ti": 2}, "rise_in_the_cell's_pressure_on_insertion_GPa": 0.29, "estimated_change_at_a_relaxed_volume_eV": {"solution_energy": 0.0, "barrier": -0.01}, "at_the_top": {"neighbours": {"N": {"count": 1, "shortest_Å": 1.98, "mean_Å": 1.98}, "Ti": {"count": 6, "shortest_Å": 2.31, "mean_Å": 2.73}}, "charge_e": -1.04, "volume_Å³": 25.4, "moment_μB": 0.0, "cell's_moment_μB": 0.2}, "moving_most_across_the_top": "Ti, 3.7 Å from the guest", "at_the_end": {"neighbours": {"N": {"count": 2, "shortest_Å": 1.9, "mean_Å": 2.01}, "Ti": {"count": 7, "shortest_Å": 2.39, "mean_Å": 2.88}}, "charge_e": -0.74, "volume_Å³": 24.4, "moment_μB": 0.0}, "jump_Å": 1.99, "neighbours_left_behind": 4, "other_atoms_that_moved_over_1_Å": ["O 1.6", "Ti 1.6", "Ti 1.1", "O 1.0"], "band": [[0.0, 0.0], [0.1, 0.23], [0.2, 0.7], [0.5, 0.86], [1.1, 0.94], [1.0, 1.03], [1.1, 0.77], [1.1, 0.53], [1.4, 0.54], [1.6, 0.73], [2.0, 0.27]], "other_bands'_tops_eV": ["1.52", "2.58", "2.51 (unfinished)", "2.60 (unfinished)"], "moved_with_spin": false, "rise_in_the_cell's_pressure_from_start_to_top_GPa": 0.32}, "notes_on_the_results": {"doubts": ["The motion across the top is chiefly that of other atoms, so the barrier of the hopping atom's own step may differ."]}}, {"cell": 2, "end_over_start_eV": {"PBEsol": 0.72, "RPBE": 1.31}, "log10_of_the_hop's_rate_per_s": {"100 °C": {"r²SCAN": -9.8, "PBEsol": -8.1, "RPBE": -15.1, "spread": 7.0}, "400 °C": {"r²SCAN": 0.6, "PBEsol": 1.5, "RPBE": -2.3, "spread": 3.8}}, "in_r²SCAN": {"start's_distance_from_the_void_Å": 1.0, "at_the_start": {"neighbours": {"N": {"count": 1, "shortest_Å": 2.11, "mean_Å": 2.11}, "Ti": {"count": 9, "shortest_Å": 2.43, "mean_Å": 2.87}}, "charge_e": -1.52, "volume_Å³": 26.1, "moment_μB": 0.0, "cell's_moment_μB": 0.8}, "host_atoms_displaced_over_1_Å_at_the_start": {"O": 2, "Ti": 1}, "rise_in_the_cell's_pressure_on_insertion_GPa": 3.06, "estimated_change_at_a_relaxed_volume_eV": {"solution_energy": -0.21, "barrier": 0.19}, "at_the_top": {"neighbours": {"O": {"count": 3, "shortest_Å": 2.09, "mean_Å": 2.19}, "Ti": {"count": 6, "shortest_Å": 2.38, "mean_Å": 2.85}}, "charge_e": -0.33, "volume_Å³": 22.5, "moment_μB": 0.1, "cell's_moment_μB": 1.2}, "moving_most_across_the_top": "the guest", "at_the_end": {"neighbours": {"O": {"count": 3, "shortest_Å": 1.98, "mean_Å": 2.09}, "Ti": {"count": 6, "shortest_Å": 2.49, "mean_Å": 2.78}}, "charge_e": -0.17, "volume_Å³": 21.3, "moment_μB": 0.0, "cell's_moment_μB": 0.5}, "jump_Å": 3.34, "neighbours_left_behind": 8, "other_atoms_that_moved_over_1_Å": ["O 1.8", "Ti 1.1"], "band": [[0.0, 0.0], [0.0, 0.03], [0.5, 0.08], [1.0, 0.25], [1.5, 0.52], [1.8, 0.19], [1.9, 0.09], [2.0, 0.34], [2.6, 1.69], [3.2, 1.08], [3.3, 0.94]], "other_bands'_tops_eV": ["2.05", "2.44", "2.05 (unfinished)", "2.57 (unfinished)", "2.86 (unfinished)"], "moved_with_spin": false, "rise_in_the_cell's_pressure_from_start_to_top_GPa": -2.22}}, {"cell": 2, "solution_energy_eV": {"r²SCAN": 1.92, "PBEsol": 2.11, "RPBE": 2.35}, "barrier_eV": {"PBEsol": 1.46, "RPBE": 1.54}, "top_over_the_element_eV": {"PBEsol": 3.56, "RPBE": 3.89}, "end_over_start_eV": {"r²SCAN": -0.11, "PBEsol": -0.46, "RPBE": -0.28}, "log10_of_the_hop's_rate_per_s": {"100 °C": {"r²SCAN": -8.9, "PBEsol": -6.8, "RPBE": -7.9, "spread": 2.1}, "400 °C": {"r²SCAN": 1.1, "PBEsol": 2.2, "RPBE": 1.6, "spread": 1.1}}, "in_r²SCAN": {"start's_distance_from_the_void_Å": 0.4, "at_the_start": {"neighbours": {"O": {"count": 1, "shortest_Å": 2.2, "mean_Å": 2.2}, "Ti": {"count": 8, "shortest_Å": 2.41, "mean_Å": 2.74}}, "charge_e": -1.68, "volume_Å³": 25.7, "moment_μB": 0.0}, "host_atoms_displaced_over_1_Å_at_the_start": {"N": 2}, "rise_in_the_cell's_pressure_on_insertion_GPa": 0.61, "estimated_change_at_a_relaxed_volume_eV": {"solution_energy": -0.01, "barrier": -0.01}, "at_the_top": {"neighbours": {"N": {"count": 1, "shortest_Å": 2.48, "mean_Å": 2.48}, "O": {"count": 1, "shortest_Å": 2.13, "mean_Å": 2.13}, "Ti": {"count": 6, "shortest_Å": 2.4, "mean_Å": 2.72}}, "charge_e": -0.83, "volume_Å³": 23.5, "moment_μB": 0.0, "cell's_moment_μB": 0.2}, "moving_most_across_the_top": "the guest", "at_the_end": {"neighbours": {"N": {"count": 2, "shortest_Å": 1.98, "mean_Å": 2.08}, "Ti": {"count": 9, "shortest_Å": 2.45, "mean_Å": 2.84}}, "charge_e": -0.79, "volume_Å³": 22.5, "moment_μB": 0.0, "cell's_moment_μB": 0.6}, "jump_Å": 3.11, "neighbours_left_behind": 6, "other_atoms_that_moved_over_1_Å": ["Ti 1.1"], "band": [[0.0, 0.0], [0.1, 0.52], [0.2, 0.5], [0.3, 0.6], [1.2, 1.66], [1.7, 1.36], [2.1, 1.62], [2.6, 1.09], [3.2, 0.02], [3.5, -0.28], [3.1, -0.06]], "band's_warnings": ["neb_end_point"], "other_bands'_tops_eV": ["1.07 (to no well)", "2.28 (unfinished)", "2.34 (unfinished)", "2.68 (unfinished)", "2.73 (unfinished)", "3.31 (unfinished)"], "moved_with_spin": false, "rise_in_the_cell's_pressure_from_start_to_top_GPa": 0.17}}, {"cell": 3, "log10_of_the_hop's_rate_per_s": {"100 °C": {"r²SCAN": 5.3, "PBEsol": 7.3, "RPBE": 7.0, "spread": 2.0}, "400 °C": {"r²SCAN": 8.9, "PBEsol": 10.1, "RPBE": 9.9, "spread": 1.2}}, "in_r²SCAN": {"start's_distance_from_the_void_Å": 0.8, "at_the_start": {"neighbours": {"O": {"count": 2, "shortest_Å": 2.29, "mean_Å": 2.33}, "Ti": {"count": 9, "shortest_Å": 2.41, "mean_Å": 2.84}}, "charge_e": -1.2, "volume_Å³": 22.5, "moment_μB": 0.0}, "host_atoms_displaced_over_1_Å_at_the_start": {"N": 1, "O": 1}, "rise_in_the_cell's_pressure_on_insertion_GPa": 1.32, "estimated_change_at_a_relaxed_volume_eV": {"solution_energy": -0.04, "barrier": -0.04}, "at_the_top": {"neighbours": {"O": {"count": 1, "shortest_Å": 2.44, "mean_Å": 2.44}, "Ti": {"count": 9, "shortest_Å": 2.33, "mean_Å": 2.88}}, "charge_e": -1.5, "volume_Å³": 25.1, "moment_μB": 0.0}, "moving_most_across_the_top": "the guest", "at_the_end": {"neighbours": {"O": {"count": 1, "shortest_Å": 2.12, "mean_Å": 2.12}, "Ti": {"count": 6, "shortest_Å": 2.29, "mean_Å": 2.53}}, "charge_e": -1.47, "volume_Å³": 24.7, "moment_μB": 0.0}, "jump_Å": 2.14, "neighbours_left_behind": 6, "other_atoms_that_moved_over_1_Å": ["N 1.2", "O 1.0"], "band": [[0.0, 0.0], [0.3, 0.3], [0.6, 0.32], [0.6, 0.29], [0.5, 0.33], [0.5, 0.22], [0.3, 0.48], [0.3, 0.6], [0.9, 0.53], [1.6, 0.22], [2.1, -0.1]], "other_bands'_tops_eV": ["0.90 (unfinished)", "1.06 (unfinished)", "1.41 (unfinished)", "1.89 (unfinished)", "2.00 (unfinished)"], "moved_with_spin": false, "rise_in_the_cell's_pressure_from_start_to_top_GPa": 0.56}}, {"cell": 3, "solution_energy_eV": {"RPBE": 1.55}, "barrier_eV": {"r²SCAN": 2.64, "PBEsol": 2.73, "RPBE": 2.55}, "top_over_the_element_eV": {"r²SCAN": 3.83, "PBEsol": 3.81, "RPBE": 4.1}, "end_over_start_eV": {"r²SCAN": 1.06, "PBEsol": 1.14, "RPBE": 1.02}, "log10_of_the_hop's_rate_per_s": {"100 °C": {"r²SCAN": -22.7, "PBEsol": -23.9, "RPBE": -21.5, "spread": 2.4}, "400 °C": {"r²SCAN": -6.6, "PBEsol": -7.3, "RPBE": -5.9, "spread": 1.4}}, "in_r²SCAN": {"start's_distance_from_the_void_Å": 1.0, "at_the_start": {"neighbours": {"N": {"count": 3, "shortest_Å": 2.0, "mean_Å": 2.08}, "Ti": {"count": 9, "shortest_Å": 2.43, "mean_Å": 2.83}}, "charge_e": -0.56, "volume_Å³": 20.3, "moment_μB": 0.0, "cell's_moment_μB": 1.0}, "host_atoms_displaced_over_1_Å_at_the_start": {"N": 1, "O": 1}, "rise_in_the_cell's_pressure_on_insertion_GPa": 0.93, "estimated_change_at_a_relaxed_volume_eV": {"solution_energy": -0.02, "barrier": 0.0}, "at_the_top": {"neighbours": {"N": {"count": 2, "shortest_Å": 2.08, "mean_Å": 2.24}, "O": {"count": 1, "shortest_Å": 2.22, "mean_Å": 2.22}, "Ti": {"count": 8, "shortest_Å": 2.31, "mean_Å": 2.89}}, "charge_e": -0.32, "volume_Å³": 19.3, "moment_μB": 0.0, "cell's_moment_μB": 0.6}, "moving_most_across_the_top": "the guest", "at_the_end": {"neighbours": {"N": {"count": 2, "shortest_Å": 2.03, "mean_Å": 2.21}, "O": {"count": 1, "shortest_Å": 2.0, "mean_Å": 2.0}, "Ti": {"count": 9, "shortest_Å": 2.49, "mean_Å": 2.86}}, "charge_e": -0.45, "volume_Å³": 20.2, "moment_μB": 0.0}, "jump_Å": 2.71, "neighbours_left_behind": 8, "other_atoms_that_moved_over_1_Å": ["N 1.1"], "band": [[0.0, 0.0], [0.3, 0.24], [0.6, 0.74], [1.2, 1.24], [1.7, 2.53], [2.1, 2.21], [2.5, 1.37], [2.7, 1.0]], "other_bands'_tops_eV": ["2.53", "2.60", "2.98 (unfinished)", "3.02 (unfinished)", "3.13 (unfinished)", "3.48 (unfinished)"], "moved_with_spin": false, "rise_in_the_cell's_pressure_from_start_to_top_GPa": 0.07}}], "run_times": ["a search for paths on the learned potential PET-MAD-S 1.6 (121 atoms): 5,242 s on 16 vCPUs (AMD EPYC).", "r²SCAN relaxations and elastic bands in our DFT code, for a guest in a void, 23 runs (121 atoms): 42 to 162 s each on one H200.", "searches for saddles and their ends with a learned potential, and not DFT, 11 runs (121 atoms): 50 to 241 s each on one shared H100.", "a search for paths on the learned potential PET-MAD-S 1.6, 6 runs (121 atoms): 2,439 to 3,825 s each on 4 vCPUs (AMD EPYC).", "searches for lower electronic states, and single points in r²SCAN, PBEsol and RPBE, in our DFT code, 7 runs (120 to 121 atoms): 78 to 290 s each on one H200.", "r²SCAN relaxation of an element's crystal in our DFT code (1 atoms): 9 s on 8 vCPUs (AMD EPYC).", "PBEsol relaxation of an element's crystal in our DFT code (1 atoms): 7 s on 8 vCPUs (AMD EPYC).", "RPBE relaxation of an element's crystal in our DFT code (1 atoms): 7 s on 8 vCPUs (AMD EPYC).", "searches for lower electronic states, and single points in r²SCAN, PBEsol and RPBE, in our DFT code, 3 runs (120 atoms): 1,524 to 2,960 s each on 16 vCPUs (AMD EPYC, Intel Xeon)."]}